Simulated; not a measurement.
{"fragment": "cyclo[CCHCHCHCH]", "formula": "C5H4", "face": "NiAl(100)", "about": "Part of a network of reactions for the thermal atomic layer deposition of NiAl on itself. The slab was cut from the crystal at rev-vdW-DF2's lattice (a = 2.881 Å), and is 8.6 Å thick, with its lowest 57% of atoms held and Al outermost. In rev-vdW-DF2 its surface energy is 26% above that of the lowest face that was tried, (110), at chemical potentials midway between those of the film's equilibria with its two neighbouring solids. In rev-vdW-DF2's tests of this slab with Cl, CO and an adatom, a finer k-mesh than the energies' moved an energy of adsorption by up to 0.02 eV (1.4%), a wider cell (where the site was the same) by 0.007 eV (0.4%), and more held layers by 0.03 eV (1.9%), where the percentages are of those energies' mean size.", "method": "Plane-wave PAW DFT. rev-vdW-DF2 made the structures and vibrations, from starts that learned potentials proposed, and r²SCAN+rVV10, optB88-vdW and RPBE are single points on those structures. optB88-vdW is close kin to rev-vdW-DF2, so their agreement shows little, and RPBE has no dispersion, so it binds large fragments too weakly. A star marks what is adsorbed. Each fragment is alone in its cell on a clean face, where a film that grows is crowded and rough. Energies are electronic, with no zero-point energy unless they say so. The slab is Al48Ni36, with its lowest 48 atoms held, in a cell of 1.00 nm² by 25 Å, with a dipole correction. Its k-mesh is 2×2 shifted for structures and 3×3 shifted for energies, which are extrapolated from a Gaussian smearing of 0.2 eV. Each energy had a search for lower electronic states. rev-vdW-DF2's also tested for a magnet, and the other methods have spin only where it found one. Free molecules and solids were relaxed in rev-vdW-DF2 too, in cells and meshes of their own, and each method has one cutoff for them and the slab. Atoms count as bonded within 1.22 times the sum of their covalent radii plus 0.1 Å, and hollows of different stacking aren't told apart. Wavenumbers are with the slab held still, so by the reduced mass the stretch of a bond to one of its atoms is too low, by up to about half where that atom is much the lighter.", "search": "The learned potential PET-MAD relaxed 112 starts, which were made by docking it at random sites. It then tried 96 changes to the lowest. Another learned potential relaxed 144 more starts. DFT relaxed 3 of the proposed structures.", "known_errors": ["Against 9 binding energies of H, O and small molecules on Ru, Rh and Ir, derived from measurements, the mean absolute error was 0.33 eV (29% of the mean size) in rev-vdW-DF2, 0.49 (43%) in r²SCAN+rVV10, 0.33 (29%) in optB88-vdW and 0.29 (25%) in RPBE. In rev-vdW-DF2, all of them were too strong. RPBE's error is mostly that of NH₃ and two alkanes, which it binds too weakly or not at all. In rev-vdW-DF2, 7 differences between them of over 0.2 eV (0.61 on average) were 25% off, and 100% had the right sign. So rev-vdW-DF2 missed our pass mark (0.2 eV and 25%, with differences under 50% off and 85% right in sign). Trends between faces are barely tested. No measured case had a halogen, a precursor or a large ligand, or was on Mo or a compound.", "A random 75 early fragments were searched again, about three times as hard and from another seed. In rev-vdW-DF2 that found a state over 0.1 eV lower (3% of a mean formation energy) in 6 of them, by at most 0.8 eV. The larger ones among them had had about 50 to 65 starts on PET-MAD, where later ones have 112."], "first_starts_that_became_something_else_on_PET-MAD": {"cyclo[CCCHCHCH]* + H*": 2, "cyclo[CCHCCHCH]* + H*": 1}, "formation_energy_eV": {"reaction": "5 CH4(g) → cyclo[CCHCHCHCH]* + 8 H2(g)", "rev-vdW-DF2": 4.47, "r²SCAN+rVV10": 5.07, "optB88-vdW": 4.42, "RPBE": 5.93, "range": "1.51 eV, 30% of their mean size (0.65 eV without RPBE)", "signs": "agree"}, "in_rev-vdW-DF2": {"bonded": "C to 1 Al (×3)", "bonds_to_the_slab_Å": {"C1–Al(s)": [2.01], "C2–Al(s)": [2.21], "C8–Al(s)": [2.21]}, "own_bonds_Å": {"C1–C2": 1.44, "C2–H3": 1.1, "C2–C4": 1.45, "C4–H5": 1.09, "C4–C6": 1.39, "C6–H7": 1.09, "C1–C8": 1.44, "C6–C8": 1.45, "C8–H9": 1.1}, "bader_charge_e": -1.55, "bader_charges_e": {"C1": -0.61, "C2": -0.43, "H3": 0.05, "C4": -0.14, "H5": 0.05, "C6": -0.14, "H7": 0.05, "C8": -0.43, "H9": 0.05}, "work_function_eV": {"clean": 4.22, "with_it": 3.9}, "largest_move_of_a_slab_atom_Å": 0.13, "poses_and_their_eV_above_it_on_the_structures_mesh": [["C to 1 Al (×3)", 0.0], ["C to 2 Al; C to 1 Al (×2)", 0.37]], "structure_Å": "C1 0.00 0.00 1.72; C2 1.03 -0.97 2.01; H3 0.81 -2.01 2.27; C4 2.22 -0.27 2.44; H5 3.15 -0.74 2.78; C6 1.95 1.10 2.44; H7 2.63 1.88 2.78; C8 0.58 1.29 2.01; H9 -0.02 2.17 2.26; Al(s) -1.14 -0.22 0.08; Al(s) 1.33 -1.74 -0.04; Al(s) 0.57 2.11 -0.04"}, "run_times": ["a search for a fragment's poses with the learned potential PET-MAD (93 atoms): 343 s on 16 vCPUs (Intel Xeon).", "relaxations with a learned potential, and not DFT (93 atoms): 10 s on one shared H100.", "rev-vdW-DF2 relaxation of a slab, 4 runs (84 to 93 atoms): 43 to 207 s each on 16 vCPUs (AMD EPYC, Intel Xeon).", "rev-vdW-DF2 single point on a slab, with a search for lower electronic states, 3 runs (84 to 93 atoms): 25 to 516 s each on 16 vCPUs (AMD EPYC, Intel Xeon).", "r²SCAN+rVV10 single point on a slab, with a search for lower electronic states, 2 runs (84 to 93 atoms): 172 to 214 s each on 16 vCPUs (AMD EPYC, Intel Xeon).", "optB88-vdW single point on a slab, with a search for lower electronic states, 2 runs (84 to 93 atoms): 37 to 53 s each on 16 vCPUs (AMD EPYC).", "RPBE single point on a slab, with a search for lower electronic states, 2 runs (84 to 93 atoms): 55 to 58 s each on 16 vCPUs (Intel Xeon).", "rev-vdW-DF2 force constants of an adsorbate by finite differences in the DFT code, 2 runs (93 atoms): 366 to 819 s each on 16 vCPUs (AMD EPYC, Intel Xeon)."]}